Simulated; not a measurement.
{"formula": "CsCeCdSe3", "space_group": "Cmcm", "property": "Bader charges", "method": {"name": "r²SCAN+rVV10, with Bader's analysis of the density", "program": "our DFT code", "known_error": "In our tests on over 100 crystals, our DFT code's and VASP's mean charges of an element differed by 0.01 e in the median, and by about 0.3 e at most, in perchlorates, where our DFT code's match a calculation with all the electrons."}, "notes": ["A Bader charge is not an oxidation state: in a salt it's usually smaller, and in an alloy it also counts how the atoms share the space.", "Our own script averages the atoms' charges, and gives any maximum of the density on a bond between two like atoms of a non-metal or metalloid to those atoms.", "The remaining notes are on the crystal's structure and ground state.", "r²SCAN leaves the 4f electron of trivalent Ce at the Fermi level, which can make an insulator a metal. A partly filled 4f shell has several states in r²SCAN, and a calculation can end in one that is up to 0.1 eV per atom above the lowest.", "r²SCAN+rVV10 can choose the wrong magnetic order, or give one to a crystal that really has none."], "caution": "The crystal's structure or ground state is in some doubt; see the notes after the results.", "structure": {"cell": {"a": 4.396, "b": 15.705, "c": 11.422}, "sites": [["Cs", "4c", 0, 0.2573, 0.25], ["Ce", "4a", 0, 0, 0], ["Cd", "4c", 0, 0.5404, 0.25], ["Se", "4c", 0, 0.9396, 0.25], ["Se", "8f", 0, 0.3761, 0.5527]], "relaxed_in": "r²SCAN+rVV10", "starting_structure": "a measured one from the Crystallography Open Database"}, "values": {"mean_charges_e": {"Cs": 0.81, "Ce": 1.8, "Cd": 0.65, "Se": -1.09}, "mean_basin_volumes_Å3": {"Cs": 38.8, "Ce": 21.2, "Cd": 20.6, "Se": 38.9}}, "ground_state": {"method": "r²SCAN+rVV10", "program": "our DFT code", "energy_above_hull_meV_per_atom": 0, "magnetic_order": "antiferromagnetic"}, "notes_on_the_results": {"notes": ["The remaining notes are on the crystal's structure and ground state.", "Beside the open 4f shell of trivalent Ce, the gap in r²SCAN+rVV10 usually opens at the 4f levels, and one of this size was typically a third of HSE06's in our tests."]}, "run_times": {"this_property": ["Our DFT code, r²SCAN+rVV10 single point with Bader charges (24 atoms, 72 k-points, spin-polarised): 3.2 min on 16 vCPUs (AMD EPYC)."]}}